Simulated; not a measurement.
{"material": "amorphous In₆₇Al₃₃ oxide", "family": "amorphous oxide semiconductors", "design": {"base": "In", "second": "Al", "second_percent": 33, "third": null, "third_percent": 0, "fourth": null, "fourth_percent": 0}, "nominal_atomic_percent": {"Al": 13.2, "In": 26.8, "O": 60.0}, "method": "One cell of this glass, which learned potentials quenched from the melt and DFT then relaxed. One cell's values scatter about the glass's. Springs kept the hot anions from pairing. So fast a quench leaves more disorder than a real glass has, and the composition may really crystallise or unmix. VASP then calculated the cells in r²SCAN+rVV10 at one k-point, without spin. A cell counts as relaxed if no force is over 0.15 eV/Å. A learned potential proposes how the ions follow a strain or a field, and directions in which it slides are pinned. That can leave one cell's modulus a fifth too high. The moduli are Voigt's averages, an upper bound. Neighbours are counted within 1.32 times the cation's usual distance to its three nearest anions, and their means are over the cations. The mean bond length averages each kind of bond's median. The formation energy is from the elements' crystals and molecules, whose runs had their own cutoff and k-meshes, with no correction. The electrons' responses are plain r²SCAN's. The spectrum is of independent electrons on a finer mesh, with the empty bands raised by HSE06's shift. Tauc's line is fitted where α is 30,000 to 200,000 per cm, and no gap is given where it ends well below the cells' lowest transitions. The index is at 633 nm, from ε∞ in a finite field, with that spectrum's dispersion.", "check_against_measurements": {"summary": "Against measurements on dense films and bulk glasses of oxides and oxynitrides, this method's mean error, and its root-mean-square error in a change, were: density 1% low and 5% (45 cases); Young's modulus 18% low and 21% (29 cases); index 1% high and 3% (34 cases); dielectric constant κ 3% low and 37% (76 cases); Tauc gap 13% low and 23% (31 cases, and 1 with no value). Over amorphous materials of all sorts, they were 1% high and 2% for 50 bond lengths, and 1% high and 13% for 53 coordination numbers. No formation energy or thermal conductivity was compared.", "properties": {"density": {"bar": "met", "least_change_taken_as_resolved": "12%"}, "Young's modulus": {"bar": "missed, with an error in a change of 21% (23% among films), against a bar of 11% and 64% for predicting no change", "least_change_taken_as_resolved": "26%"}, "refractive index": {"bar": "missed, with an error in a change of 4.1% among films, against a bar of 3.5% and 19% for predicting no change", "least_change_taken_as_resolved": "7%"}, "dielectric constant κ": {"bar": "missed, with an error in a change of 37% (45% among films), against a bar of 15% and 90% for predicting no change", "least_change_taken_as_resolved": "57%"}, "mean bond length": {"bar": "missed, with an error in a change of 2.7% among films, against a bar of 2% and 22% for predicting no change", "least_change_taken_as_resolved": "4%"}, "mean coordination number": {"bar": "missed, with an error in a change of 13% (15% among films), against a bar of 10% and 69% for predicting no change", "least_change_taken_as_resolved": "17%"}}}, "atoms_in_the_cell": {"Al": 13, "In": 27, "O": 60}, "density_g_per_cm3": 5.561, "youngs_modulus_gpa": 95.785, "mean_coordination": 5.075, "mean_bond_length_angstrom": 2.037, "formation_energy_ev_per_atom": -2.219, "static_dielectric_constant": 12.939, "refractive_index": 1.948, "bulk_modulus_gpa": 86.431, "shear_modulus_gpa": 36.412, "electronic_dielectric_constant": 3.633, "hse06_gap_between_levels_at_gamma_ev": 2.712, "failures": [], "structure_from_the_learned_potential": {"cubic_cell_side_angstrom": 10.932, "positions_angstrom": {"Al": [[3.912, 8.755, 3.569], [9.943, 0.124, 5.736], [3.01, 5.142, 10.424], [7.334, 4.412, 3.439], [7.519, 3.103, 0.627], [9.088, 4.089, 9.063], [4.088, 3.77, 3.813], [9.816, 2.811, 6.83], [0.817, 8.324, 4.363], [2.991, 6.611, 4.867], [9.627, 9.797, 3.022], [6.369, 7.858, 9.351], [6.195, 0.486, 0.05]], "In": [[1.462, 7.536, 1.473], [9.685, 5.243, 1.179], [9.606, 7.475, 9.946], [4.141, 2.537, 0.121], [9.5, 0.532, 10.804], [1.057, 10.08, 9.55], [3.152, 7.51, 8.56], [4.192, 0.751, 8.138], [5.746, 4.447, 9.121], [7.731, 0.036, 7.972], [5.64, 9.284, 6.44], [1.28, 2.415, 9.149], [1.636, 2.399, 5.654], [6.877, 7.324, 4.042], [4.082, 0.722, 4.083], [2.194, 9.926, 6.516], [10.502, 5.431, 4.482], [4.138, 9.39, 0.481], [6.649, 2.442, 5.888], [1.666, 3.195, 2.082], [3.682, 4.639, 6.946], [4.724, 6.014, 1.981], [10.263, 8.394, 7.039], [1.567, 0.068, 1.754], [9.512, 2.155, 3.088], [7.632, 5.938, 6.873], [7.57, 8.746, 1.416]], "O": [[10.705, 4.253, 2.666], [4.71, 7.976, 9.981], [7.58, 3.678, 9.899], [6.506, 6.282, 8.607], [9.842, 5.269, 10.09], [6.028, 10.085, 1.165], [7.668, 7.87, 10.524], [9.981, 9.579, 9.537], [2.142, 6.625, 10.633], [3.323, 10.273, 2.736], [6.465, 7.103, 2.062], [3.9, 9.423, 7.603], [10.731, 3.657, 5.481], [2.066, 3.657, 10.688], [2.547, 8.578, 4.798], [8.217, 5.615, 4.438], [5.137, 2.405, 4.476], [7.612, 0.592, 9.942], [5.929, 0.611, 6.93], [9.099, 10.228, 1.426], [1.456, 6.69, 3.607], [3.103, 0.756, 5.964], [8.967, 9.965, 6.695], [0.402, 9.233, 2.87], [3.709, 5.432, 8.843], [1.289, 8.598, 8.042], [10.211, 2.767, 8.661], [4.684, 4.736, 0.146], [0.462, 1.549, 2.632], [0.577, 0.922, 10.684], [8.994, 2.247, 1.023], [6.113, 2.084, 0.825], [2.682, 2.499, 3.9], [10.331, 7.209, 1.023], [4.57, 2.674, 9.016], [10.595, 7.304, 5.286], [5.853, 4.19, 6.881], [3.213, 4.809, 4.956], [5.146, 9.755, 4.475], [9.421, 0.263, 4.073], [6.638, 9.211, 8.285], [4.61, 0.251, 10.216], [3.581, 7.883, 1.906], [3.02, 6.679, 6.641], [9.236, 6.957, 7.973], [0.337, 9.753, 5.546], [7.9, 2.903, 4.105], [8.447, 1.638, 6.626], [2.109, 0.557, 8.454], [2.152, 3.307, 7.431], [7.805, 4.486, 1.721], [0.014, 1.36, 6.452], [2.96, 1.621, 1.422], [8.731, 4.252, 7.333], [4.522, 7.121, 4.083], [1.974, 9.432, 0.366], [6.75, 7.575, 6.007], [5.631, 4.687, 3.421], [3.271, 4.493, 2.318], [8.426, 8.58, 3.354]]}}, "structure_relaxed_by_dft": {"cubic_cell_side_angstrom": 10.961, "positions_angstrom": {"Al": [[3.916, 8.784, 3.583], [9.977, 0.124, 5.748], [3.014, 5.156, 10.457], [7.353, 4.418, 3.442], [7.546, 3.106, 0.625], [9.119, 4.103, 9.089], [4.103, 3.787, 3.829], [9.839, 2.82, 6.848], [0.823, 8.346, 4.382], [3.001, 6.626, 4.884], [9.65, 9.816, 3.033], [6.389, 7.886, 9.37], [6.216, 0.482, 0.048]], "In": [[1.463, 7.568, 1.491], [9.706, 5.269, 1.191], [9.633, 7.494, 9.972], [4.154, 2.541, 0.112], [9.523, 0.52, 10.834], [1.065, 10.107, 9.581], [3.178, 7.542, 8.566], [4.212, 0.749, 8.162], [5.762, 4.467, 9.15], [7.753, 0.039, 7.988], [5.663, 9.308, 6.45], [1.285, 2.414, 9.172], [1.635, 2.411, 5.662], [6.888, 7.339, 4.048], [4.092, 0.73, 4.104], [2.201, 9.957, 6.536], [10.523, 5.447, 4.497], [4.151, 9.412, 0.483], [6.669, 2.455, 5.91], [1.677, 3.207, 2.09], [3.68, 4.644, 6.982], [4.731, 6.034, 1.984], [10.298, 8.416, 7.064], [1.574, 0.076, 1.755], [9.541, 2.159, 3.097], [7.651, 5.957, 6.9], [7.598, 8.757, 1.415]], "O": [[10.734, 4.271, 2.673], [4.724, 8.012, 9.994], [7.605, 3.692, 9.926], [6.514, 6.305, 8.629], [9.857, 5.288, 10.127], [6.051, 10.101, 1.155], [7.69, 7.891, 10.544], [10.013, 9.6, 9.562], [2.152, 6.637, 10.702], [3.314, 10.31, 2.762], [6.481, 7.122, 2.063], [3.918, 9.45, 7.61], [10.748, 3.662, 5.488], [2.077, 3.662, 10.707], [2.554, 8.599, 4.818], [8.246, 5.628, 4.426], [5.153, 2.418, 4.496], [7.632, 0.59, 9.964], [5.945, 0.614, 6.943], [9.132, 10.243, 1.43], [1.466, 6.712, 3.625], [3.1, 0.766, 5.978], [9.01, 10.002, 6.726], [0.399, 9.247, 2.883], [3.709, 5.461, 8.872], [1.303, 8.621, 8.074], [10.245, 2.782, 8.679], [4.694, 4.74, 0.146], [0.469, 1.558, 2.64], [0.575, 0.92, 10.71], [9.01, 2.231, 1.029], [6.133, 2.086, 0.813], [2.694, 2.514, 3.909], [10.355, 7.236, 1.033], [4.584, 2.686, 9.032], [10.635, 7.319, 5.311], [5.87, 4.205, 6.904], [3.243, 4.823, 4.983], [5.154, 9.783, 4.488], [9.458, 0.261, 4.084], [6.666, 9.233, 8.292], [4.626, 0.254, 10.242], [3.596, 7.919, 1.919], [3.021, 6.695, 6.66], [9.256, 6.982, 7.993], [0.341, 9.777, 5.562], [7.913, 2.903, 4.107], [8.468, 1.65, 6.645], [2.128, 0.557, 8.484], [2.136, 3.32, 7.449], [7.832, 4.485, 1.724], [0.013, 1.365, 6.467], [2.966, 1.629, 1.417], [8.758, 4.27, 7.358], [4.527, 7.144, 4.094], [1.982, 9.46, 0.372], [6.751, 7.578, 6.018], [5.647, 4.7, 3.423], [3.278, 4.515, 2.333], [8.441, 8.603, 3.371]]}}, "run_times": ["melt and quench on the learned potential PET-MAD-S 1.6 (with VASP's single points, to correct its pressure), 6 runs (100 atoms): 2,156 to 4,961 s each on 16 vCPUs (AMD EPYC, Intel Xeon).", "r²SCAN+rVV10 relaxation in VASP, 6 runs (100 atoms): 481 to 3,356 s each on 16 vCPUs (AMD EPYC).", "r²SCAN response to a field in VASP, 4 runs (100 atoms): 1,282 to 1,929 s each on 16 vCPUs (AMD EPYC).", "r²SCAN+rVV10 force constants in VASP, 4 runs (100 atoms): 610 to 1,053 s each on 16 vCPUs (AMD EPYC).", "r²SCAN+rVV10 elastic constants in VASP, 6 runs (100 atoms): 1,177 to 1,981 s each on 16 vCPUs (AMD EPYC, Intel Xeon).", "HSE06 levels in VASP, 4 runs (100 atoms): 142 to 328 s each on 16 vCPUs (AMD EPYC, Intel Xeon).", "r²SCAN optical spectrum in VASP, 4 runs (100 atoms): 1,002 to 1,606 s each on 16 vCPUs (AMD EPYC, Intel Xeon)."]}